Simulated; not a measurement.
{"formula": "CdIn4As4Se", "space_group": "R3m", "property": "surface energy and band edges", "of": {"face": "(1 1 -2 0)", "termination": "CdIn4As4Se, with CdIn4As4Se at 2.15 Å beneath it as cut"}, "method": {"name": "r²SCAN+rVV10 on a slab, with HSE06 for the band edges that are marked so", "program": "dft", "known_error": "In our tests on ten faces, ionisation energies were on average 0.4 eV off in HSE06 and 0.8 in r²SCAN, and up to 1.1 and 1.7 too low (MgO), and seven faces' affinities 0.3 and 0.4 eV off on average, and up to 0.9 and 1.2; the surface energy is untested."}, "notes": ["The cut breaks 6.1 In–As (2.62 to 2.63 Å) and 1.5 Cd–Se (2.68 Å) bonds per nm², for the two new faces together.", "The slab is bare and stoichiometric. A learned potential (PET-OMat) chose its cut and starting positions, from which r²SCAN+rVV10 relaxed it, with its middle held. A reconstruction may have been missed."], "caution": "The crystal's structure or ground state is in some doubt; see the notes after the results.", "values": {"surface_energy_J_per_m2": 0.65, "ionisation_energy_eV": 5.11, "electron_affinity_eV": 4.98, "ionisation_energy_hse06_eV": 5.24, "electron_affinity_hse06_eV": 4.8, "gap_at_face_eV": 0.14, "tensile_surface_stress_averaged_over_directions_N_per_m": 0.5, "outer_atoms_move_out_from_slab_middle_A": {"In": -0.48, "Cd": -0.48, "Se": 0.15, "As": 0.28}}, "structure": {"cell": {"a": 4.299, "c": 52.852}, "sites": [["Cd", "3a", 0, 0, 0], ["In", "3a", 0, 0, 0.1983], ["In", "3a", 0, 0, 0.3986], ["In", "3a", 0, 0, 0.5978], ["In", "3a", 0, 0, 0.7984], ["As", "3a", 0, 0, 0.049], ["As", "3a", 0, 0, 0.2484], ["As", "3a", 0, 0, 0.4488], ["As", "3a", 0, 0, 0.8486], ["Se", "3a", 0, 0, 0.6474]], "relaxed_in": "r²SCAN+rVV10", "starting_structure": "a calculated one, made by putting other elements into a structure from the Materials Project or the Crystallography Open Database and relaxing it with the learned potential PET-OMat", "slab": {"atoms": 80, "thickness_A": 17.2, "surface_cell": {"a": 7.45, "b": 17.79, "gamma": 82.0}}}, "ground_state": {"method": "r²SCAN+rVV10", "program": "dft", "energy_above_hull_meV_per_atom": 8, "magnetic_order": "none"}, "notes_on_the_results": {"notes": ["The remaining notes are on the crystal's structure and ground state.", "In r²SCAN+rVV10, a gap as narrow as this crystal's is often half the real one, or less."]}, "run_times": {"this_property": ["The learned potential PET-OMat, first guess at the structure, which DFT may not use (10 atoms): 8 s on 4 vCPUs (AMD EPYC).", "The learned potential PET-OMat, screening and relaxations of candidate slabs, 4 runs (at most 128 atoms): from 54 s (1 face) to 5.0 min (14 faces) on 16 vCPUs, summing to 8.4 min.", "r²SCAN+rVV10 relaxation in a fixed cell, 4 runs (6 k-points, cell with vacuum): from 74 s (50 atoms, 4 steps) to 2.7 min (80 atoms, 6 steps) on 16 vCPUs (AMD EPYC), summing to 7.9 min.", "r²SCAN+rVV10 single point, 3 runs: from 24 s (10 atoms, 128 k-points) to 2.1 min (50 atoms, 8 k-points, cell with vacuum) on 4 vCPUs, summing to 3.3 min.", "r²SCAN+rVV10 single point, 20 runs: from 18 s (10 atoms, 112 k-points) to 15 min (100 atoms, 28 k-points, cell with vacuum) on 16 vCPUs, summing to 70 min.", "r²SCAN+rVV10 single point with band energies, 2 runs (80 atoms, cell with vacuum): 4.5 min (7 k-points, bands at 15 k-points) and 6.0 min (8 k-points, bands at 17 k-points) on 16 vCPUs (AMD EPYC).", "r²SCAN+rVV10 single point with band energies, 2 runs (10 atoms, bands at 1 k-point): 11 s (100 k-points) and 14 s (64 k-points) on 4 vCPUs (AMD EPYC).", "HSE06 single point (10 atoms, 64 k-points): 30 s on 16 vCPUs (AMD EPYC).", "HSE06 single point with band energies (10 atoms, 64 k-points, bands at 3 k-points): 44 s on 16 vCPUs (AMD EPYC).", "HSE06 single point (50 atoms, 3 k-points, cell with vacuum): 37 min on 16 vCPUs (AMD EPYC).", "HSE06 single point (50 atoms, 4 k-points, cell with vacuum): 49 min on 32 vCPUs (AMD EPYC).", "Together these used 62 vCPU-hours.", "These runs were for 6 cuts of its faces together."]}}